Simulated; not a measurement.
{"formula": "Ti4GeSi7", "space_group": "P-1", "property": "electron–phonon coupling and superconductivity", "method": {"name": "Harmonic phonons and their coupling to the electrons by linear response in PBEsol, without spin–orbit coupling, and then the isotropic Eliashberg equations, with an assumed μ* of 0.13, the conventional value (arXiv:cond-mat/9604124), which we take at the phonons' root mean square energy", "program": "dft", "known_error": "In our tests on 33 superconductors, which were without spin–orbit coupling, it missed the measured transition temperatures by a factor of about two on average, and 19 values of λ that are inferred from experiment by a factor of 1.4."}, "notes": ["The mesh of phonons stands for a supercell 11 Å wide. The electrons' smearing of 0.4 eV, with which the phonons were calculated, can hide a weak charge-density wave. For the sums over the Fermi surface, the phonons and their coupling were interpolated onto a much denser mesh.", "A transition temperature of zero means that none was found down to 0.1 K.", "It's in PBEsol since the DFT code's linear response in r²SCAN, as we've set it up, could have outlasted the time that we give a run."], "caution": "Some of these results are doubtful; see the notes after them.", "values": {"electron_phonon_coupling_lambda": 0.2, "lambda_by_the_element_that_moves": {"Ti": 0.07, "Ge": 0.02, "Si": 0.11}, "three_lowest_branches_share_of_lambda_percent": 9, "most_strongly_coupled_share_of_the_zone_that_gives_half_of_lambda_percent": 47, "superconducting_temperature_K": 0.0, "superconducting_temperature_at_other_mu_star_K": {"0.10": 0, "0.16": 0}, "superconducting_temperature_anisotropic_K": 0.0, "sommerfeld_coefficient_with_phonon_enhancement_mJ_per_K2_per_mol_of_formula_units": 9.0, "states_of_both_spins_at_fermi_level_per_eV_per_atom": 0.26, "plasma_energy_eV": 3.1, "root_mean_square_fermi_speed_1e6_m_per_s": 0.44, "coupling_weighted_logarithmic_mean_phonon_energy_meV": 31, "coupling_weighted_root_mean_square_phonon_energy_meV": 35, "lambda_times_mean_square_phonon_energy_meV2": 240, "phonon_energy_below_which_half_of_lambda_lies_meV": 35, "highest_phonon_energy_meV": 56}, "structure": {"cell": {"a": 7.152, "b": 7.91, "c": 7.931, "alpha": 89.77, "beta": 63.2, "gamma": 63.12}, "sites": [["Ti", "2i", 0.0044, 0.2903, 0.4467], ["Ti", "2i", 0.2472, 0.7085, 0.0511], ["Ti", "2i", 0.2579, 0.29, 0.9482], ["Ti", "2i", 0.4922, 0.7085, 0.553], ["Ge", "2i", 0.0746, 0.3806, 0.7202], ["Si", "2i", 0.062, 0.9993, 0.6249], ["Si", "2i", 0.175, 0.6223, 0.7817], ["Si", "2i", 0.1875, -0.0003, 0.8752], ["Si", "2i", 0.3129, 0.9994, 0.1247], ["Si", "2i", 0.3279, 0.3776, 0.2205], ["Si", "2i", 0.4295, 0.6127, 0.2782], ["Si", "2i", 0.4366, 0.0002, 0.3748]], "relaxed_in": "r²SCAN", "starting_structure": "an ordered model of a disordered alloy, made by putting other elements into a structure from the Materials Project or the Crystallography Open Database and relaxing it with the learned potential PET-OMat"}, "ground_state": {"method": "r²SCAN", "program": "dft", "energy_above_hull_meV_per_atom": 21, "magnetic_order": "none"}, "notes_on_the_results": {"notes": ["The values aren't for the structure given, but for the one to which it relaxes again in PBEsol, where its volume is 1.9% smaller.", "With an eighth of the points on the mesh for the Fermi surface, λ comes out within 1%. The full mesh's density of states is within 3% of the converged one. The phonons' own mesh wasn't refined. At q = (0, 0, 0.5), q = (0, 0.5, 0), q = (0, 0.5, −0.5), q = (0.5, 0, 0.5), q = (0.5, 0.5, 0) and q = (0.5, 0.5, 0.5) in the reciprocal axes of the cell that is given, where a distortion would double the primitive cell, the phonons are merely interpolated, so an instability there could be missed."]}, "run_times": {"this_property": ["PBEsol single point (24 atoms, 36 k-points): 16 s on 4 vCPUs (AMD EPYC).", "PBEsol single point (24 atoms, 294 k-points): 25 s on 16 vCPUs (AMD EPYC).", "PBEsol relaxation (24 atoms, 150 k-points, 6 steps): 30 s on 16 vCPUs (AMD EPYC).", "PBEsol DFPT electron–phonon coupling with its ground state, Boltzmann resistivity and Eliashberg equations (24 atoms, 108 k-points, 4-point q-mesh, 2,048-point fine k- and q-mesh): 3.6 h on 60 vCPUs (Intel Xeon).", "Together these used 217 vCPU-hours."]}}